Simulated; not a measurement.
{"formula": "Sr3RhBi", "space_group": "C2/m", "property": "relaxed structure and formation energy", "method": {"name": "r²SCAN+rVV10", "program": "dft", "known_error": "On compounds with a large volume per atom in our tests, it missed measured formation enthalpies by 0.06 eV per atom and volumes by 1.7% on average. Its competing phases and elements may have used any of our builds. Put on one zero, their energies agreed within 0.13 meV per atom in nine of ten, but about one magnetic run in fifty ended in another state."}, "notes": ["A learned potential took the relaxation's first steps, and DFT finished it. No distortion of lower symmetry was looked for, except any that an order of spins or orbitals brings, so the crystal may be unstable against one.", "The hull is built from a list of measured and predicted phases of these elements, in the same method. Most of those were relaxed by a learned potential and then loosely by DFT, which in a few left the potential's cell as it was.", "In our tests the cohesive energies of 22 transition metals missed by 0.4 eV per atom on average, and a compound carries its elements' errors in proportion.", "Without spin–orbit coupling, which lowers free atoms of Tl, Pb, Bi and Po, the cohesive energy is too high.", "The states at the Fermi level are averaged over about 0.1 eV.", "A label such as Sr1 counts that element's sites, in the structure's order.", "The formation energy is relative to fcc Sr (ferromagnetic in r²SCAN+rVV10, unlike the real metal; the moments lower that metal by about 8 meV per Sr atom), fcc Rh and rhombohedral Bi.", "Our list of phases has no other structure of this formula, so none was compared.", "r²SCAN+rVV10 can give a metal moments that are too large, or that the real one lacks, and can choose the wrong order."], "caution": "Some of these results are doubtful; see the notes after them.", "values": {"formation_energy_eV_per_atom": -0.572, "energy_above_hull_meV_per_atom": 110, "cohesive_energy_eV_per_atom": 3.41, "band_gap_eV": 0.0, "states_at_fermi_level_per_eV_per_atom": 0.26, "unenhanced_sommerfeld_coefficient_mJ_per_K2_per_mol_of_atoms": 0.61, "density_g_per_cm3": 5.38, "volume_Å3_per_atom": 35.48, "magnetic_order": "antiferromagnetic", "kind_of_order_is_decided_in_this_method": false, "net_moment_μB_per_formula_unit": 0.0, "formation_energy_with_spin_orbit_eV_per_atom": -0.565, "band_gap_with_spin_orbit_eV": 0.0, "states_at_fermi_level_with_spin_orbit_per_eV_per_atom": 0.26, "dimensions_of_bonding": 3, "is_polar": false, "nearest_neighbours_Å": {"Rh–Rh": 2.49, "Sr–Rh": 2.87, "Sr–Bi": 3.34}, "neighbours": {"Sr1": "4 Bi (2 at 3.49 and 2 at 3.62 Å), 5 Sr (1 at 3.57, 2 at 4.12 and 2 at 4.16 Å) and 1 Rh at 3.69 Å", "Sr2": "3 Rh (1 at 3.04 and 2 at 3.47 Å), 3 Bi (1 at 3.43 and 2 at 3.49 Å) and 6 Sr (2 at 3.79, 2 at 4.16 and 2 at 4.23 Å)", "Sr3": "3 Rh (1 at 2.87 and 2 at 3.16 Å), 1 Bi at 3.34 Å and 5 Sr (1 at 3.78, 2 at 3.79 and 2 at 4.12 Å)", "Rh": "2 Rh at 2.49 Å (133° apart) and 7 Sr at 2.87 to 3.69 Å", "Bi": "8 Sr at 3.34 to 3.62 Å"}, "lowest_mixture_of_other_formulas": [{"formula": "Sr5Rh2Bi", "space_group": "I4/mcm", "share_of_atoms": 0.571, "formation_energy_eV_per_atom": -0.497, "structure_is_by_analogy": true}, {"formula": "Sr5Bi3", "space_group": "P6_3/mcm", "share_of_atoms": 0.343, "formation_energy_eV_per_atom": -1.096, "structure_is_from": "the Materials Project"}, {"formula": "SrRh2", "space_group": "Fd-3m", "share_of_atoms": 0.086, "formation_energy_eV_per_atom": -0.263, "structure_is_from": "the Materials Project"}], "energy_above_that_mixture_meV_per_atom": 110}, "structure": {"cell": {"a": 17.163, "b": 4.562, "c": 9.123, "beta": 96.65}, "sites": [["Sr", "4i", 0.055, 0, 0.1787], ["Sr", "4i", 0.2413, 0, 0.8037], ["Sr", "4i", 0.3901, 0, 0.4481], ["Rh", "4i", 0.2244, 0, 0.4682], ["Bi", "4i", 0.3935, 0, 0.0833]], "relaxed_in": "r²SCAN+rVV10", "before_relaxation": {"source": "a calculated one from the Alexandria database", "space_group": "C2/m", "cell": {"a": 17.206, "b": 4.643, "c": 9.166, "beta": 96.95}, "sites": [["Sr", "4i", 0.0579, 0, 0.1784], ["Sr", "4i", 0.2405, 0, 0.8014], ["Sr", "4i", 0.3886, 0, 0.453], ["Rh", "4i", 0.2202, 0, 0.4639], ["Bi", "4i", 0.3952, 0, 0.0864]]}}, "notes_on_the_results": {"notes": ["The values with spin–orbit coupling rest on a further run, with no atom moved and the spins started along c. All the others leave it out. The coupling's change in the states at the Fermi level is only rough, above all near a band's edge, since its tetrahedra aren't corrected for the bands' curvature.", "The magnetic order is undecided, since the lowest states are too close to rank with confidence.", "It has no gap, as the valence and conduction bands overlap, by at least 0.24 eV.", "With spin–orbit coupling it has no gap, as the valence and conduction bands overlap by at least 0.19 eV. Without it there is none, as they overlap by at least 0.24 eV. The two overlaps come from different k-points, so a change in them needn't all be the coupling's."]}, "run_times": {"relaxation_and_ground_state": ["The learned potential PET-MAD, first guess at the structure, which DFT may not use (10 atoms): 18 s on 4 vCPUs (AMD EPYC).", "r²SCAN+rVV10 single point, 2 runs (10 atoms): 14 s (96 k-points, light settings) and 22 s (24 k-points, spin-polarised) on 4 vCPUs (AMD EPYC).", "r²SCAN+rVV10 single point, 17 runs (spin-polarised, light settings): from 14 s (10 atoms, 96 k-points) to 67 s (40 atoms, 32 k-points) on 16 vCPUs, summing to 7.1 min.", "r²SCAN+rVV10 relaxation, 4 runs (spin-polarised): from 34 s (10 atoms, 270 k-points, 2 steps) to 87 s (20 atoms, 144 k-points, 4 steps) on 16 vCPUs (AMD EPYC), summing to 3.5 min.", "r²SCAN+rVV10 single point with band energies, 3 runs (20 atoms, 144 k-points, spin-polarised): from 2.2 min (bands at 45 k-points) to 2.5 min (bands at 111 k-points) on 16 vCPUs (AMD EPYC), summing to 7.0 min.", "r²SCAN+rVV10 single point with density of states (20 atoms, 40 k-points, 320-point k-mesh for the density of states, spin-polarised): 90 s on 16 vCPUs (AMD EPYC).", "r²SCAN+rVV10+SOC single point with density of states (20 atoms, 40 k-points, 320-point k-mesh for the density of states): 3.7 min on 16 vCPUs (AMD EPYC).", "r²SCAN+rVV10+SOC single point with band energies (20 atoms, 40 k-points, bands at 12 k-points): 2.1 min on 16 vCPUs (AMD EPYC).", "Together these used 6.7 vCPU-hours."]}}